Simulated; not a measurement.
{"formula": "BaCuAuGe2", "space_group": "I-4m2", "property": "plasma frequency and Fermi velocity", "method": {"name": "r²SCAN", "program": "The DFT code and BoltzTraP2 26.3.1", "known_error": "In our tests on 28 metals, its plasma frequencies missed the measured ones by 13% in the median and were mostly too high, most of all in the magnets Fe and FeSn, at 1.7 and 2.6 times the measured."}, "notes": ["BoltzTraP2 interpolated the bands from 180 irreducible k-points. The sums over the Fermi surface are at 300 K, without spin–orbit coupling. The plasma frequency is Drude's, unscreened. All electrons are taken to have one mean free path λ, which isn't calculated. Correlations that make electrons heavier are left out."], "values": {"plasma_frequency_eV": 5.18, "rms_fermi_velocity_1e5_m_per_s": 7.93, "resistivity_times_mean_free_path_1e-16_ohm_m2": 14.9, "lowest_plasma_frequency_eV": 4.85, "highest_plasma_frequency_eV": 5.8, "resistivity_times_mean_free_path_along_best_axis_1e-16_ohm_m2": 13.2, "resistivity_times_mean_free_path_along_worst_axis_1e-16_ohm_m2": 16.0}, "structure": {"cell": {"a": 4.518, "c": 10.531}, "sites": [["Ba", "2a", 0, 0, 0], ["Cu", "2c", 0, 0.5, 0.25], ["Au", "2d", 0, 0.5, 0.75], ["Ge", "4e", 0, 0, 0.3726]], "relaxed_in": "r²SCAN", "starting_structure": "a calculated one from the Alexandria database"}, "ground_state": {"method": "r²SCAN", "program": "dft", "energy_above_hull_meV_per_atom": 52, "magnetic_order": "none"}, "notes_on_the_results": {"notes": ["The plasma frequency is 4.85 eV in the ab plane and 5.80 along c, with a root mean square of 5.18. On their own k-mesh, these sums have 0.35 states per eV and atom at the Fermi level.", "The resistivity times λ is 16.0 × 10⁻¹⁶ Ω m² in the ab plane and 13.2 along c, with a harmonic mean of 14.9."]}, "run_times": {"this_property": ["r²SCAN single point with band energies, 3 runs (5 atoms, 400 k-points): from 16 s (bands at 84 k-points) to 33 s (bands at 320 k-points) on 4 vCPUs (AMD EPYC), summing to 72 s.", "BoltzTraP2, band interpolation and Boltzmann transport, 2 runs (5 atoms, 3 bands): 7 s (84 irreducible k-points) and 8 s (180 irreducible k-points) on 4 vCPUs.", "Together these used 5.8 vCPU-minutes."]}}